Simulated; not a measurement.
{"formula": "NiCr2V3(PO4)6", "space_group": "P1", "property": "band gap and magnetic moments under pressure", "method": {"name": "r²SCAN+U (U = 2.4 eV on Ni, 1 eV on Cr and 1 eV on V), from cells of slightly less and more volume with the shape and atoms relaxed, at 0 K", "program": "dft", "known_error": "In our tests of r²SCAN on nine mostly stiff crystals without moments, the gap's dE/d ln V was on average 1.0 eV from the measured one and its dE/dP 7 meV per GPa, though a soft crystal's error per GPa can be many times that, and those tests say nothing of a magnet's slopes."}, "notes": ["The remaining notes are on the crystal's structure and ground state.", "In our tests on oxides, the gap in r²SCAN with a U missed measured ones by 0.5 eV on average, and was about as often too wide as too narrow.", "r²SCAN+U can choose the wrong magnetic order, or give one to a crystal that really has none.", "With a U, an order of the d orbitals can distort a crystal far more than it really does."], "caution": "The crystal's structure or ground state is in some doubt; see the notes after the results.", "structure": {"cell": {"a": 8.264, "b": 8.266, "c": 8.273, "alpha": 62.32, "beta": 62.14, "gamma": 62.16}, "sites": [["Ni", "1a", 0, 0, 0], ["Cr", "1a", 0.1427, 0.1428, 0.1423], ["Cr", "1a", 0.6409, 0.6389, 0.6417], ["V", "1a", 0.2819, 0.2854, 0.2822], ["V", "1a", 0.4968, 0.4951, 0.4983], ["V", "1a", 0.7828, 0.7819, 0.7875], ["P", "1a", 0.0957, 0.6899, 0.3907], ["P", "1a", 0.1887, 0.5972, 0.8915], ["P", "1a", 0.391, 0.0951, 0.6904], ["P", "1a", 0.598, 0.8913, 0.1914], ["P", "1a", 0.6887, 0.3885, 0.096], ["P", "1a", 0.893, 0.189, 0.5987], ["O", "1a", 0.0336, 0.6378, 0.8169], ["O", "1a", 0.0468, 0.2056, 0.3908], ["O", "1a", 0.089, 0.8921, 0.2443], ["O", "1a", 0.1406, 0.5363, 0.3129], ["O", "1a", 0.1624, 0.7491, 0.9578], ["O", "1a", 0.2031, 0.3906, 0.0432], ["O", "1a", 0.2441, 0.088, 0.8934], ["O", "1a", 0.2542, 0.6345, 0.4734], ["O", "1a", 0.3185, 0.138, 0.5356], ["O", "1a", 0.3917, 0.045, 0.2036], ["O", "1a", 0.3967, 0.5709, 0.7332], ["O", "1a", 0.4736, 0.2537, 0.6371], ["O", "1a", 0.5344, 0.3133, 0.1383], ["O", "1a", 0.5481, 0.891, 0.7043], ["O", "1a", 0.5708, 0.7325, 0.398], ["O", "1a", 0.633, 0.4717, 0.2544], ["O", "1a", 0.6417, 0.8145, 0.0364], ["O", "1a", 0.7001, 0.5438, 0.893], ["O", "1a", 0.734, 0.3971, 0.5708], ["O", "1a", 0.75, 0.9565, 0.1666], ["O", "1a", 0.8198, 0.0342, 0.6393], ["O", "1a", 0.8918, 0.2421, 0.0898], ["O", "1a", 0.8927, 0.6994, 0.5476], ["O", "1a", 0.9588, 0.1659, 0.7494]], "relaxed_in": "r²SCAN+U (U = 2.4 eV on Ni, 1 eV on Cr and 1 eV on V)", "starting_structure": "a calculated one from the Materials Project"}, "values": {"gap_slope_with_pressure_meV_per_GPa": -6.7, "gap_slope_with_log_volume_eV": 1.05, "least_direct_gap_slope_with_log_volume_eV": 1.07, "log_moment_slope_with_log_volume": 0.29, "hydrostatic_bulk_modulus_GPa": 156}, "ground_state": {"method": "r²SCAN+U", "program": "dft", "energy_above_hull_meV_per_atom": 69, "band_gap_eV": 0.51, "magnetic_order": "ferrimagnetic", "kind_of_order_is_decided_in_this_method": false}, "notes_on_the_results": {"notes": ["With 2% less and more volume (steps of 0.02 in ln V), and the shape and atoms relaxed, in the same magnetic order, the pressure changes by +3.26 and −2.98 GPa, which is a bulk modulus of 156 GPa. Each 1% of volume changes a by 0.39%, b by 0.39% and c by 0.40%, and the angles too.", "The r²SCAN+U gap changes by −19 meV when squeezed and by +23 meV when stretched, so dE/d ln V is 1.05 eV and dE/dP is −6.7 meV per GPa.", "The least direct gap changes by −20 meV when squeezed and by +23 meV when stretched, so its dE/d ln V is 1.07 eV and its dE/dP is −6.9 meV per GPa.", "The integral of the spin density's size, which is 0.37 μB per atom, changes by −0.56% when squeezed and by +0.60% when stretched, so d ln m/d ln V is 0.29. The net moment doesn't change.", "The remaining notes are on the crystal's structure and ground state.", "The crystal's structure is within 0.1 Å of space group R3.", "The crystal's relaxation began in space group R3 with 36 atoms in the primitive cell, and didn't keep that symmetry.", "The magnetic order is undecided, since the lowest states are too close to rank with confidence."]}, "run_times": {"this_property": ["r²SCAN+U relaxation in a fixed cell, 9 runs (36 atoms, 5×5×5 k-mesh, spin-polarised): from 3.4 min (1 step) to 26 min (15 steps) on 16 vCPUs, summing to 1.7 h.", "r²SCAN+U single point with band energies, 3 runs (36 atoms, 5×5×5 k-mesh, bands at 52 k-points, spin-polarised): 2.1 to 2.6 min each on 16 vCPUs (AMD EPYC), summing to 7.1 min.", "Together these used 29 vCPU-hours."]}}